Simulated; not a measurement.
{"formula": "Ba2RuH6", "space_group": "Fm-3m", "property": "surface energy and band edges", "of": {"face": "(3 3 1)", "termination": "2 H, with BaH at 0.76 Å beneath it as cut"}, "method": {"name": "r²SCAN on a slab, with HSE06 for the band edges that are marked so", "program": "dft", "known_error": "In our tests on ten faces, ionisation energies were on average 0.4 eV off in HSE06 and 0.8 in r²SCAN, and up to 1.1 and 1.7 too low (MgO), and seven faces' affinities 0.3 and 0.4 eV off on average, and up to 0.9 and 1.2; the surface energy is untested."}, "notes": ["The band edges are the crystal's own, and leave out the face's states in the gap.", "The cut isn't flat, but goes round some atoms.", "The cut breaks 25.6 Ba–H (2.85 Å) bonds per nm², for the two new faces together.", "The slab is bare and stoichiometric. A learned potential (PET-OMat) chose its cut and starting positions, from which r²SCAN relaxed it, with its middle held. A reconstruction may have been missed.", "The remaining notes are on the crystal's structure and ground state.", "The gap in r²SCAN is typically 20 to 30% too narrow, by our tests."], "values": {"surface_energy_J_per_m2": 0.59, "ionisation_energy_eV": 3.54, "electron_affinity_eV": 1.39, "ionisation_energy_hse06_eV": 4.27, "electron_affinity_hse06_eV": 1.07, "gap_at_face_eV": 1.76, "filled_surface_states_above_valence_top_eV": 0.39, "tensile_surface_stress_averaged_over_directions_N_per_m": 0.7, "outer_atoms_move_out_from_slab_middle_A": {"H": -0.17}}, "structure": {"cell": {"a": 8.031}, "sites": [["Ba", "8c", 0.25, 0.25, 0.25], ["Ru", "4a", 0, 0, 0], ["H", "24e", 0.2151, 0, 0]], "relaxed_in": "r²SCAN", "starting_structure": "a calculated one from the Materials Project", "slab": {"atoms": 81, "thickness_A": 16.6, "surface_cell": {"a": 5.68, "b": 12.7, "gamma": 77.1}}}, "ground_state": {"method": "r²SCAN", "program": "dft", "energy_above_hull_meV_per_atom": 0, "magnetic_order": "none"}, "run_times": {"this_property": ["The learned potential PET-OMat, first guess at the structure, which DFT may not use (9 atoms): 8 s on 4 vCPUs (Intel Xeon).", "The learned potential PET-OMat, screening and relaxations of candidate slabs, 3 runs (at most 128 atoms): from 27 s (1 face) to 2.6 min (9 faces) on 16 vCPUs, summing to 4.2 min.", "r²SCAN relaxation in a fixed cell (27 atoms, 9 k-points, cell with vacuum, 6 steps): 25 s on 4 vCPUs (Intel Xeon).", "r²SCAN relaxation in a fixed cell, 5 runs (cell with vacuum): from 13 s (45 atoms, 9 k-points, 2 steps) to 67 s (81 atoms, 9 k-points, 5 steps) on 16 vCPUs, summing to 3.1 min.", "r²SCAN single point, 9 runs: from 8 s (9 atoms, 108 k-points) to 41 s (36 atoms, 12 k-points, cell with vacuum) on 4 vCPUs (Intel Xeon), summing to 3.3 min.", "r²SCAN single point, 3 runs (cell with vacuum): from 20 s (54 atoms, 8 k-points) to 31 s (81 atoms, 8 k-points) on 16 vCPUs (Intel Xeon), summing to 74 s.", "r²SCAN single point with band energies, 3 runs (cell with vacuum): from 12 s (45 atoms, 16 k-points, bands at 12 k-points) to 45 s (54 atoms, 12 k-points, bands at 22 k-points) on 16 vCPUs, summing to 94 s.", "r²SCAN single point with band energies (9 atoms, 4×4×4 k-mesh, bands at 1 k-point): 6 s on 4 vCPUs (Intel Xeon).", "HSE06 single point (9 atoms, 4×4×4 k-mesh): 7 s on 16 vCPUs (AMD EPYC).", "HSE06 single point, 3 runs (cell with vacuum): from 30 s (27 atoms, 9 k-points) to 71 s (54 atoms, 3 k-points) on 16 vCPUs (Intel Xeon), summing to 2.5 min.", "Together these used 3.6 vCPU-hours.", "These runs were for 3 cuts of its faces together."]}}